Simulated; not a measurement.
{"formula": "ZnSiAs2", "space_group": "I-42d", "property": "the electronic and static permittivities, Born charges and optical vibrations at Γ", "method": {"name": "the dielectric response, starting from the crystal as relaxed in RPBE", "program": "our DFT code", "run_in": "RPBE", "as_run": ["Our DFT code calculated the response to a field and the vibrations at Γ by perturbation theory in RPBE, for the relaxed crystal. The k-mesh may be coarse for the vibrations. It wasn't refined further, since a small error in their forces would change the static permittivity by under 4%."], "by_quantity": ["birefringence: RPBE, of the electrons alone, at long wavelengths; in size", "refractive index: RPBE, of the electrons alone, at long wavelengths"], "in_general": "Perturbation theory gives the electronic permittivity and, except in most magnets, the Born charges. Where it can't take the ground state's functional, another stands in. Harmonic vibrations give the ions' part. Against measurements, r²SCAN's electronic permittivity was typically 5% off (HSE06's 2%), at worst 31% high or 66% low, and the top frequency 3%. Across 120 crystals, r²SCAN's static permittivity was typically 4% off below 20, and 21% above. Our DFT code gives the electrons' response and force constants. A repeat uses VASP. Our own scripts take slopes where runs give only forces or Berry phases, impose symmetry and sum rules, find the modes, and apply Gonze and Lee's formulas.", "caveats": ["In our tests r²SCAN's ε∞ was 7% above measurement in GaAs, but 29% in Cu₂O, whose band edge has d states."]}, "notes": ["Our DFT code calculated the response to a field and the vibrations at Γ by perturbation theory in RPBE, for the relaxed crystal. The k-mesh may be coarse for the vibrations. It wasn't refined further, since a small error in their forces would change the static permittivity by under 4%."], "caution": "Some of these results are doubtful; see the notes after them.", "values": {"electronic_permittivity": 13.13, "static_permittivity": 15.1, "refractive_index": 3.623, "birefringence": 0.058, "lowest_optical_vibration_at_Γ_in_cm⁻¹": 74, "highest_vibration_at_Γ_without_the_longitudinal_shift_in_cm⁻¹": 370, "highest_vibration_at_Γ_with_the_longitudinal_shift_in_cm⁻¹": 381}, "structure": {"cell": {"a": 5.727, "c": 11.135}, "sites": [["Zn", "4a", 0, 0, 0], ["Si", "4b", 0, 0, 0.5], ["As", "8d", 0.2645, 0.25, 0.125]], "relaxed_in": "RPBE", "starting_structure": "a calculated one from the Materials Project"}, "notes_on_the_results": {"notes": ["Electronic permittivity ε∞, with the ions held: 12.99 in the plane of a and b and 13.41 along c, with a mean of 13.13. Well below the gap and above the vibrations, the mean gives a refractive index of 3.623, and the birefringence is 0.058, with the higher index for a field along c. In RPBE, whose gaps are usually too narrow, the least direct gap is only 0.81 eV, so the index and the figures that follow from it may be too large. In our tests r²SCAN's ε∞ was 7% above measurement in GaAs, but 29% in Cu₂O, whose band edge has d states.", "Born charges in e, as means over directions: Zn +1.98 (principal values +1.75, +2.09 and +2.09), Si +1.76, As −1.87.", "Static permittivity, with the ions free and the cell held: 15.1 in the plane of a and b and 15.1 along c, with a mean of 15.1. Of the 1.98 that the ions add to the mean, 0.47 comes from the vibration at 370 cm⁻¹ (kinetic energy 80% Si and 19% As), 0.41 from that at 188 cm⁻¹ (57% Zn and 37% As) and 0.31 from that at 212 cm⁻¹ (57% As and 42% Zn). The lowest vibration that adds 0.1 or more is at 124 cm⁻¹ (64% As, 20% Zn and 16% Si), and adds 0.19. The polar vibrations' mean frequency, weighted by what each adds and taken over inverse squares, is 215 cm⁻¹. That leaves out those under 124 cm⁻¹, which together add only 0.08.", "Optical vibrations at Γ, without the longitudinal shift, in cm⁻¹: 74* (×2), 103, 103*, 124* (×2), 185, 186, 188* (×2), 207, 212* (×2), 221, 223*, 347* (×2), 351*, 367, 370* (×2). Those marked * are infrared-active. The lowest one's kinetic energy is 53% Zn and 44% As, and the highest one's 80% Si and 19% As. With the field that a long polar wave brings, the highest frequency in any direction is 381 cm⁻¹."], "on_the_method": {"caveats": ["In RPBE, whose gaps are usually too narrow, the least direct gap is only 0.81 eV, so the index and the figures that follow from it may be too large."]}}, "run_times": {"this_calculation": ["Our DFT code, RPBE DFPT Γ-point phonons, permittivity and Born charges with their ground state (8 atoms, 147 k-points, 256-point k-mesh for the field's response in a reduced basis): 2.8 min on 16 vCPUs (Intel Xeon).", "Our DFT code, RPBE DFPT permittivity and Born charges with their ground state (8 atoms, 600 k-points, 4,752-point non-uniform k-mesh for the field's response in a reduced basis): 11 min on 32 vCPUs (Intel Xeon).", "Together these used 6.7 vCPU-hours."]}}